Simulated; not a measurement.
{"subject": "4H-SiC with Sb on 2.08% of the C sites (1.0×10²¹ cm⁻³)", "series": ["Dopants on 2.08% of the C sites of 4H-SiC (1.0×10²¹ cm⁻³)", "Sb on C in 4H-SiC"], "host": {"name": "4H-SiC", "space_group": "P6_3mc", "conventional_vectors_ang": {"a": [1.539, -2.665, 0.0], "b": [-3.078, 0.0, 0.0], "c": [0.0, 0.0, -10.077]}, "about": "Its lattice was relaxed beforehand in our DFT code, with r²SCAN.", "conduction_edge_at": "M", "valence_edge_at": "Γ"}, "cell": {"about": "One neutral dopant in a periodic cell with the undoped lattice, so the dopants form an ordered array, all of them substitutional, with no pairs, clusters or compensating defects. It doesn't show whether so much can be dissolved, or how much of it would be active in a real sample. In particular, one neutral dopant can't form a negative DX centre by taking another's electron.", "formula": "Si48C47Sb", "nearest_dopants_apart_ang": 10.1, "vectors_ang": [[0.0, 0.0, -10.077], [-9.233, -5.331, 0.0], [-9.233, 5.331, 0.0]]}, "structure": {"method": "r²SCAN in VASP 6.6.1 (our patched build), on a k-mesh of 3×3×3, through Γ, with our own optimiser. PBEsol first relaxed 12 starts with no symmetry in a cell of 72 atoms: the dopant on each of the 2 distinct sites, and on the best one or two, with its neighbours moved out or in, with a bond broken in either of two ways, and shaken. r²SCAN then relaxed the lowest few there, each with the symmetry that it nearly had, and the best once more with no symmetry and a bond stretched. The lowest, and up to three others that might be lower at this concentration, were then relaxed in this cell. A form with less symmetry is taken only if it's lower by about 0.03 eV. In r²SCAN, a dopant whose valence differs from the replaced atom's began with a moment, and unless one is given lost it, or was lower without it. A hybrid's own relaxation, which wasn't run, might trap a carrier that this leaves free. On a k-mesh of 5×5×5, through Γ, the best form's forces were large, so it was relaxed again there. The other forms' energies are from before that, on the first mesh.", "site": "C 2b, beside 4 Si (hexagonal)", "point_group": "3m", "keeps_the_site's_symmetry": true, "dopant's_move_ang": 0.01, "bonds_ang": ["Si 2.318", "Si 2.318", "Si 2.318", "Si 2.324"], "the_replaced_atom's_bonds_ang": ["Si 1.883", "Si 1.883", "Si 1.883", "Si 1.895"], "atoms_near_the_dopant_ang": ["Sb 0.000 0.000 0.000", "Si 1.895 1.094 0.764", "Si -1.895 1.094 0.764", "Si 0.000 -2.189 0.764", "Si 0.000 0.000 -2.324", "C 1.589 0.918 2.586", "C -1.589 0.918 2.586", "C 0.000 -1.835 2.586", "C -3.172 0.003 -0.017", "C 1.584 -2.749 -0.017", "C -1.584 -2.749 -0.017", "C 1.589 2.746 -0.017", "C -1.589 2.746 -0.017", "C 3.173 0.003 -0.017", "C 1.589 0.918 -2.626", "C -1.589 0.918 -2.626", "C 0.000 -1.835 -2.626", "Si 3.079 -1.778 0.616", "Si -3.079 -1.778 0.616", "Si 0.000 3.555 0.616", "Si 1.547 -0.893 3.137", "Si -1.547 -0.893 3.137", "Si 0.000 1.787 3.137", "Si -3.092 0.010 -1.919", "Si 1.538 -2.683 -1.919", "Si -1.538 -2.683 -1.919", "Si 1.555 2.673 -1.919", "Si -1.555 2.673 -1.919", "Si 3.092 0.010 -1.919"], "other_forms": [{"energy_over_it_eV": 0.07, "site": "C 2a, beside 4 Si (quasi-cubic)", "point_group": "3m", "keeps_the_site's_symmetry": true, "dopant's_move_ang": 0.04, "bonds_ang": ["Si 2.318", "Si 2.320", "Si 2.320", "Si 2.320"]}], "notes": ["Another site or form lies close, and the other methods might prefer it."]}, "lattice_strain": {"method": "r²SCAN in VASP 6.6.1 (our patched build): the doped cell's stress, less the undoped cell's and corrected for the plane waves' cutoff and the forces left on its atoms, over the host's stiffness. This is the strain that would free the cell, to first order, averaged over the dopant's orientations. It includes the free carriers' own effect. The bands below are at the undoped lattice, and the gap's further change is the undoped host's under this strain, in r²SCAN.", "known_error": "Against measured lattices, for 17 dopants in Si, Ge, diamond, GaAs, GaSb and two oxides, the median error in the strain over the dopants' density was 0.25 Å³, or 9%, with every sign right, which passed our check. In those oxides, Nb's in SrTiO₃ was 1% too large, and Sn's in In₂O₃ 37% too small. It has no layered host.", "mean_linear_strain_percent": 0.771, "by_axis_percent": {"across c": 0.762, "along c": 0.79}, "linear_strain_over_the_dopants'_density_ang3": 7.65, "gap's_further_change_eV": -0.013}, "bands": {"method": "Each method is a self-consistent run in VASP 6.6.1 (our patched build) on the structure above, with a Gaussian smearing of 0.08 eV and no spin–orbit coupling. Our own script unfolds its orbitals by projecting them on the host's Bloch states. A doped cell's band edge is where most of the weight of the host's edge state has gone, so the dopant's own states may lie in the gap beyond it. Where the dopant splits degenerate states, an edge or valley is the mean of those that fold onto one k-point of the cell. Changes are from the same cell with no dopant, and an edge's own shift is against the mean potential at the cores of the host's atoms beyond the dopant's neighbours. A share on an atom is that of the weight within all the atoms' spheres. Carriers count as free where over half of their orbital (or 35%, if that gives a whole number of them) lies on the host's few states nearest the edge, or nearly all on its nearest dozen, and the edge itself holds some. Two filled orbitals that share one such state evenly count as one. The plane waves reach 430 eV, with the PAW files C_GW, Sb_GW and Si_GW. The undoped host's Fermi surface for that many carriers comes from fine k-meshes of its primitive cell, in the same method, at 0 K, and gives the rigid bands' values. The unfolded band's shift and slope at 2 pairs of k-points then give the values with the dopant, and those with the same carriers in a uniform background in its place. Those points lie away from the array's Bragg planes, on HSE06's surface for the nearest of 0.5, 1, 2 or 3 carriers in the cell. An ordered array also slows an orbital just by mixing in the host's states that it folds nearby, as a random alloy wouldn't. So the slope is divided by that which the same mixture of up to 14 of the nearest would have in the rigid bands. The Fermi level and the edges keep the array's repulsion between those states, except among nearly level ones, whose mean is taken. The optical mass is ne²/ε₀ωp², with ωp unscreened, so a measured plasma edge lies lower by about √ε∞. It has no enhancement by phonons. None of these functionals has the carriers' dynamical screening, which narrows a real doped crystal's gap, and only the hybrid has part of their exchange. The array folds host states near the conduction edge onto each other, and the dopant's self-consistent potential mixes them. The scattering potential is the root-mean-square matrix element between those that first become nearly level, about 0.00 eV from the edge and 1.18 Å⁻¹ apart, times the cell's volume. Where a second band is nearly level at the same wavevector, the mean includes the element with it too, which may be zero by symmetry. In the Born approximation the rate of scattering between them goes as its square. It isn't a mobility, and says nothing of scattering between other states. It's left out where the dopant mixes them strongly with further levels. Levels are from the doped cell's valence edge, and their ranges are over the k-points that were run. The dopant's own are the states with over a quarter of their weight on it, within the energies that were looked at. For these levels, an edge that isn't well defined is taken as the undoped cell's, aligned by the potential at the cores, or, in a cell with no free carriers or partly filled band, as its lowest empty level, if that is higher.", "known_error": "The masses missed our check against measured plasma energies: for 10 pairs of host and dopant, HSE06's median error was 32%, and the meta-GGAs' 19 to 34%. In HSE06, Mo in In₂O₃ got no mass, and counts as a miss. P in Ge was within 1%, Sn in In₂O₃ about 10% too light, C in GaAs 45% too heavy, and Nb in SrTiO₃ 65% too light. Two labs' masses for Al in ZnO themselves differ by a factor of 1.8. The rise of the absorption edge, or of the Fermi level over the valence edge, missed our check: for 10 donors in oxides and GaN, HSE06's was always above the measured one, by a median of 0.24 eV, or 82%, and the meta-GGAs' by 0.23 to 0.29 eV. It had the right order in 39 of the 41 pairs of one lab's samples that differ by over 0.05 eV. The gap's narrowing by carriers missed our check: for Si in β-Ga₂O₃ and Zn in GaAs, HSE06 gave only about 12% of that inferred from measurements, and the meta-GGAs about 5%. In our tests on F in ZnO and Al in Si, a cutoff of 620 eV with finer grids moved the meta-GGAs' change of gap, Fermi level and mass by at most 1%. For Al in 54 atoms of Si, a finer k-mesh moved HSE06's by 3%, 1% and under 1%. The array's shape matters. For 147 dopants in two shapes of cell, scaled to one concentration, r²SCAN's change of gap differed by a median of 0.012 eV (28% of it), and for one in ten by over 0.04 eV, or more than its own size. Between two shapes of cell, for 120 donors and acceptors in r²SCAN, the dopant's effect on the Fermi level differed by a median of 0.006 eV (2% of its depth), and for one in ten by over 0.04 eV (9%). Its effect on the mass differed by under 4% of the mass for nine in ten.", "HSE06, a screened hybrid": {"k_mesh": "2×2×2, shifted off Γ", "spin": "It was run without spin.", "outcome": "Each dopant gives 1 free electron to the host's conduction band, or 1.0×10²¹ cm⁻³.", "undoped_gap_eV": 3.136, "gap_change_eV": -0.382, "conduction_edge": {"shift_eV": -0.131, "weight_kept_percent": 97, "on_the_dopant_percent": 3.5, "split_between": [{"shift_eV": -0.57, "weight_percent": 21}, {"shift_eV": -0.105, "weight_percent": 10}, {"shift_eV": 0.007, "weight_percent": 66}]}, "valence_edge": {"shift_eV": 0.251, "weight_kept_percent": 63, "on_the_dopant_percent": 22.0, "split_between": [{"shift_eV": -0.36, "weight_percent": 31}, {"shift_eV": 0.251, "weight_percent": 63}]}, "free_electrons": {"undoped_in_a_uniform_background": {"gap_change_eV": -0.034, "fermi_level_above_the_conduction_edge_eV": 0.334, "optical_mass_in_electron_masses": 0.415, "unscreened_plasma_energy_eV": 1.83}, "undoped_with_rigid_bands": {"fermi_level_above_the_conduction_edge_eV": 0.329, "optical_mass_in_electron_masses": 0.42, "optical_mass_by_axis": {"across c": 0.363, "along c": 0.612}, "unscreened_plasma_energy_eV": 1.82, "states_at_the_fermi_level_per_eV_cm3": 6.5e+21}}, "scattering_potential_for_electrons_eV_ang3": 100.0, "dopant's_own_levels": [{"shell": "p", "range_at_its_few_k_points_eV": [-0.37, -0.16], "on_the_dopant_percent": 29}], "energies_looked_at_eV": [-1.3, 6.3], "notes": ["We couldn't follow the unfolded band at the sampled k-points, where the dopant mixes strongly with it or another band crosses it, so it's given no Fermi level or mass.", "Its k-mesh is too coarse to give a wide band's mean level or filling, and may part one such band into several entries."]}, "r²SCAN, a meta-GGA": {"k_mesh": "5×5×5, through Γ", "spin": "It was run without spin.", "outcome": "Each dopant gives 1 free electron to the host's conduction band, or 1.0×10²¹ cm⁻³.", "undoped_gap_eV": 2.605, "gap_change_eV": -0.357, "conduction_edge": {"shift_eV": -0.108, "weight_kept_percent": 97, "on_the_dopant_percent": 3.6, "split_between": [{"shift_eV": -0.47, "weight_percent": 23}, {"shift_eV": -0.078, "weight_percent": 8}, {"shift_eV": 0.011, "weight_percent": 64}]}, "valence_edge": {"shift_eV": 0.249, "weight_kept_percent": 62, "on_the_dopant_percent": 21.0, "split_between": [{"shift_eV": -0.354, "weight_percent": 32}, {"shift_eV": 0.249, "weight_percent": 62}]}, "free_electrons": {"with_the_dopant": {"fermi_level_above_the_conduction_edge_eV": 0.295, "fermi_level_above_the_valence_edge_eV": 2.542, "optical_mass_in_electron_masses": 0.434, "unscreened_plasma_energy_eV": 1.79}, "undoped_in_a_uniform_background": {"gap_change_eV": -0.009, "fermi_level_above_the_conduction_edge_eV": 0.332, "optical_mass_in_electron_masses": 0.428, "unscreened_plasma_energy_eV": 1.8}, "undoped_with_rigid_bands": {"fermi_level_above_the_conduction_edge_eV": 0.331, "optical_mass_in_electron_masses": 0.428, "optical_mass_by_axis": {"across c": 0.373, "along c": 0.609}, "unscreened_plasma_energy_eV": 1.8, "states_at_the_fermi_level_per_eV_cm3": 6.6e+21}, "rigid_bands'_change_with_spin_orbit_coupling": {"fermi_level's_depth_eV": 0.0, "optical_mass_percent": 0}}, "band_at_the_fermi_surface": {"slope_over_the_undoped_band's": 0.99, "at_each_pair_of_k_points": [0.99, 0.99], "with_only_the_seven_nearest_put_down_to_the_array": 0.98, "with_the_array's_own_slowing": 1.04, "weight_kept_percent": 92, "on_the_dopant_percent": 4.2, "mostly_in_its_shell": "p", "on_the_replaced_atom_when_undoped_percent": 0.4}, "scattering_potential_for_electrons_eV_ang3": 90.0, "dopant's_own_levels": [{"shell": "p", "lies": "in the valence band", "mean_eV": -0.29, "range_eV": [-0.51, -0.08], "filled_percent": 100, "on_the_dopant_percent": 29}], "energies_looked_at_eV": [-1.3, 5.7], "notes": ["The dopant's effect on the Fermi level's depth is uncertain. Against the uniform background it's -0.04 eV by the sampled k-points, but -0.09 eV by the two cells' own k-meshes, of a depth of 0.29 eV."]}, "TASK, a meta-GGA made for band gaps": {"k_mesh": "5×5×5, through Γ", "spin": "It was run without spin.", "outcome": "Each dopant gives 1 free electron to the host's conduction band, or 1.0×10²¹ cm⁻³.", "undoped_gap_eV": 2.954, "gap_change_eV": -0.421, "conduction_edge": {"shift_eV": -0.131, "weight_kept_percent": 97, "on_the_dopant_percent": 3.6, "split_between": [{"shift_eV": -0.566, "weight_percent": 24}, {"shift_eV": -0.069, "weight_percent": 8}, {"shift_eV": 0.015, "weight_percent": 65}]}, "valence_edge": {"shift_eV": 0.29, "weight_kept_percent": 60, "on_the_dopant_percent": 22.0, "split_between": [{"shift_eV": -0.36, "weight_percent": 34}, {"shift_eV": 0.29, "weight_percent": 60}]}, "free_electrons": {"undoped_in_a_uniform_background": {"gap_change_eV": -0.026, "fermi_level_above_the_conduction_edge_eV": 0.382, "optical_mass_in_electron_masses": 0.416, "unscreened_plasma_energy_eV": 1.83}, "undoped_with_rigid_bands": {"fermi_level_above_the_conduction_edge_eV": 0.38, "optical_mass_in_electron_masses": 0.415, "optical_mass_by_axis": {"across c": 0.37, "along c": 0.55}, "unscreened_plasma_energy_eV": 1.83, "states_at_the_fermi_level_per_eV_cm3": 6.1e+21}}, "scattering_potential_for_electrons_eV_ang3": 110.0, "dopant's_own_levels": [{"shell": "p", "lies": "in the valence band", "mean_eV": -0.28, "range_eV": [-0.53, -0.04], "filled_percent": 100, "on_the_dopant_percent": 29}], "energies_looked_at_eV": [-1.4, 6.0], "notes": ["We couldn't follow the unfolded band at the sampled k-points, where the dopant mixes strongly with it or another band crosses it, so it's given no Fermi level or mass."]}, "LAK, a meta-GGA made for gaps and bonding": {"k_mesh": "5×5×5, through Γ", "spin": "It was run without spin.", "outcome": "Each dopant gives 1 free electron to the host's conduction band, or 1.0×10²¹ cm⁻³.", "undoped_gap_eV": 3.008, "conduction_edge": {"note": "It isn't well defined, since the dopant spreads its weight over levels that lie well apart.", "split_between": [{"shift_eV": -0.607, "weight_percent": 21}, {"shift_eV": -0.144, "weight_percent": 10}, {"shift_eV": 0.004, "weight_percent": 63}]}, "valence_edge": {"shift_eV": 0.289, "weight_kept_percent": 59, "on_the_dopant_percent": 22.0, "split_between": [{"shift_eV": -0.345, "weight_percent": 35}, {"shift_eV": 0.289, "weight_percent": 59}]}, "free_electrons": {"undoped_in_a_uniform_background": {"gap_change_eV": -0.025, "fermi_level_above_the_conduction_edge_eV": 0.326, "optical_mass_in_electron_masses": 0.44, "unscreened_plasma_energy_eV": 1.78}, "undoped_with_rigid_bands": {"fermi_level_above_the_conduction_edge_eV": 0.324, "optical_mass_in_electron_masses": 0.442, "optical_mass_by_axis": {"across c": 0.386, "along c": 0.622}, "unscreened_plasma_energy_eV": 1.77, "states_at_the_fermi_level_per_eV_cm3": 6.7e+21}}, "dopant's_own_levels": [{"shell": "p", "lies": "in the valence band", "mean_eV": -0.27, "range_eV": [-0.5, -0.04], "filled_percent": 100, "on_the_dopant_percent": 30}], "energies_looked_at_eV": [-1.3, 6.2], "notes": ["We couldn't follow the unfolded band at the sampled k-points, where the dopant mixes strongly with it or another band crosses it, so it's given no Fermi level or mass."]}, "agreement": "The methods agree on the number of free carriers. At the undoped lattice the gap narrows in HSE06, r²SCAN and TASK."}, "run_times": ["PBEsol relaxation of a doped cell in VASP, 12 runs (72 atoms): 171 to 414 s each on 8 vCPUs (AMD EPYC, Intel Xeon).", "r²SCAN relaxation of a doped cell in VASP, 4 runs (72 to 96 atoms): 663 to 2,438 s each on 32 vCPUs (AMD EPYC).", "r²SCAN relaxation of a doped cell in VASP, 2 runs (96 atoms): 972 to 1,358 s each on 16 vCPUs (AMD EPYC, Intel Xeon).", "r²SCAN bands of the doped cell in VASP, 2 runs (96 atoms): 1,046 to 1,699 s each on 32 vCPUs (AMD EPYC, Intel Xeon).", "r²SCAN stress of the doped cell in VASP, 2 runs (96 atoms): 924 to 1,017 s each on 32 vCPUs (AMD EPYC).", "r²SCAN stress of the undoped cell in VASP (96 atoms): 1,044 s on 32 vCPUs (AMD EPYC).", "r²SCAN bands of the undoped cell in VASP (96 atoms): 635 s on 32 vCPUs (AMD EPYC).", "r²SCAN bands of the undoped cell with carriers in a uniform background in VASP (96 atoms): 962 s on 32 vCPUs (AMD EPYC).", "TASK bands of the doped cell in VASP (96 atoms): 672 s on 32 vCPUs (Intel Xeon).", "TASK bands of the undoped cell in VASP (96 atoms): 754 s on 32 vCPUs (AMD EPYC).", "TASK bands of the undoped cell with carriers in a uniform background in VASP (96 atoms): 435 s on 32 vCPUs (AMD EPYC).", "LAK bands of the doped cell in VASP (96 atoms): 711 s on 32 vCPUs (AMD EPYC).", "LAK bands of the undoped cell in VASP (96 atoms): 668 s on 32 vCPUs (AMD EPYC).", "LAK bands of the undoped cell with carriers in a uniform background in VASP (96 atoms): 512 s on 32 vCPUs (AMD EPYC).", "HSE06 bands of the doped cell in VASP (96 atoms): 3,438 s on 32 vCPUs (AMD EPYC).", "HSE06 bands of the undoped cell in VASP (96 atoms): 3,834 s on 32 vCPUs (AMD EPYC).", "HSE06 bands of the undoped cell with carriers in a uniform background in VASP (96 atoms): 2,711 s on 32 vCPUs (Intel Xeon)."]}